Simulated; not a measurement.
{"formula": "Tl2Pb2Ge2O7", "space_group": "P-3m1", "property": "effective masses", "method": {"name": "r²SCAN without spin–orbit coupling or phonons, as the bare bands' conductivity masses, averaged over each edge's carriers at 300 K", "program": "The DFT code and BoltzTraP2 26.3.1", "known_error": "In our tests against HSE06 with spin–orbit coupling, r²SCAN's mean masses were 8% off for the electrons of 12 semiconductors and 13% off for the holes of nine, which were mostly too light."}, "notes": ["A carrier's mass is the harmonic mean over directions.", "The distance to the next band is the least at one k-point, among the states within 0.1 eV of the edge.", "Spin–orbit coupling on its heavy atoms can change the masses markedly.", "The remaining notes are on the crystal's structure and ground state.", "The gap in r²SCAN is typically 20 to 30% too narrow, by our tests."], "structure": {"cell": {"a": 5.865, "c": 7.96}, "sites": [["Tl", "2d", "1/3", "2/3", 0.4165], ["Pb", "2d", "1/3", "2/3", 0.8827], ["Ge", "2c", 0, 0, 0.2235], ["O", "1a", 0, 0, 0], ["O", "6i", 0.1638, 0.8362, 0.71]], "relaxed_in": "r²SCAN", "starting_structure": "a calculated one, made by putting other elements into a structure from the Materials Project or the Crystallography Open Database and relaxing it with the learned potential PET-OMat"}, "values": {"electron_mass_mₑ": 0.49, "electron_masses_by_direction_mₑ": {"in the ab plane": 0.45, "along c": 0.6}, "electron_density_of_states_mass_mₑ": 0.77, "effective_density_of_conduction_states_at_300_K_per_cm3": 1.7e+19, "conduction_bottom_at": "K", "distance_to_the_next_conduction_band_eV": 1.35, "hole_mass_mₑ": 2.0, "hole_masses_by_direction_mₑ": {"in the ab plane": 1.7, "along c": 3.4}, "hole_density_of_states_mass_mₑ": 5.2, "effective_density_of_valence_states_at_300_K_per_cm3": 3e+20, "valence_top_at": "M", "distance_to_the_next_valence_band_eV": 0.0}, "ground_state": {"method": "r²SCAN", "program": "dft", "energy_above_hull_meV_per_atom": 17, "magnetic_order": "none"}, "notes_on_the_results": {"notes": ["The remaining notes are on the crystal's structure and ground state.", "The crystal's relaxation began in space group P-3 with 13 atoms in the primitive cell, and ended within 0.03 Å of the higher symmetry of space group P-3m1."]}, "run_times": {"this_property": ["r²SCAN single point with band energies (13 atoms, 48 k-points, bands at 52 k-points): 11 s on 4 vCPUs (Intel Xeon).", "r²SCAN single point with band energies, 4 runs (13 atoms, 48 k-points): from 7 s to 32 s (both of those: bands at 320 k-points) on 16 vCPUs, summing to 57 s.", "BoltzTraP2, band interpolation and Boltzmann transport (13 atoms, 3 bands, 505 irreducible k-points): 7 s on 4 vCPUs (AMD EPYC).", "Together these used 16 vCPU-minutes."]}}